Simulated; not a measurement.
{"series": "dissociative adsorption, as the crystal changes (reaction: P(SiH₃)₃(g) → P(SiH₃)₂* + SiH₃*; face: (111)-2×2 with adatoms; cover of the other sites: none; site: an adatom and the nearest rest atom)", "what_changes": "the crystal", "about": "These values are gathered from the members' own records, and the series may have further members that aren't given here. A pair of members is compared in the methods that have both. The methods disagree on it if two put it in opposite orders, each by more than any stated margin, and it's otherwise too close to tell if one is within that margin. Signs are counted likewise. A percentage is null where the mean size is within the margin. Agreement between methods doesn't show that they're right.", "quantities": [{"quantity": "the barrier from the lowest earlier minimum on the surface to the saddle, in eV", "methods_and_checks": ["Plane-wave PAW DFT on slabs in the DFT code, with no zero-point terms. A learned potential proposed the structures, r²SCAN+rVV10 converged them, and any other method is a single point on those. This sort of step missed our check against measurements. Against 3 measured activation energies of hydrides' and HCl's sticking on Si(001) and Ge(001), with zero-point terms added and the lowest of our mechanisms for each, r²SCAN+rVV10 was off by 0.33 eV on average (98% of their mean size), and too low in each. On the same structures the error was 0.26 eV (77%) in HSE06-D3(BJ), 0.21 eV (62%) in rev-vdW-DF2, 0.19 eV (57%) in RPBE. An apparent activation energy of sticking is only a rough measure of the saddle's energy from the gas. RPBE has no dispersion term, so can put a state that dispersion binds, as it does a large adsorbed molecule, far too high. The methods' agreement is therefore also counted without it."], "members": [{"member": "Ge, at an adatom and the nearest rest atom (bare Ge and bare Ge)", "r²SCAN+rVV10": 0.28, "HSE06-D3(BJ)": 0.42, "rev-vdW-DF2": 0.32, "RPBE": 0.34}, {"member": "Si, at an adatom and the nearest rest atom (bare Si and bare Si)", "note": "Its own record lists a doubt. The program warned of one of its states in HSE06-D3(BJ).", "r²SCAN+rVV10": 0.15, "HSE06-D3(BJ)": 0.17, "rev-vdW-DF2": 0.13, "RPBE": 0.22}], "agreement": {"margin": 0.03, "all methods but RPBE": {"on_each_member's_sign": {"agree": 2, "disagree": 0}, "on_each_pair's_order": {"agree": 1, "disagree": 0}}, "all methods": {"on_each_member's_sign": {"agree": 2, "disagree": 0}, "on_each_pair's_order": {"agree": 1, "disagree": 0}}, "HSE06-D3(BJ) against r²SCAN+rVV10": {"on_each_member's_sign": {"agree": 2, "disagree": 0}, "on_each_pair's_order": {"agree": 1, "disagree": 0}, "mean_difference": 0.08, "mean_absolute_difference_as_percent_of_the_mean_size": 37.2, "mean_absolute_difference_in_changes_between_members_as_percent_of_their_mean_size": 92.3}, "rev-vdW-DF2 against r²SCAN+rVV10": {"on_each_member's_sign": {"agree": 2, "disagree": 0}, "on_each_pair's_order": {"agree": 1, "disagree": 0}, "mean_difference": 0.01, "mean_absolute_difference_as_percent_of_the_mean_size": 14.0, "mean_absolute_difference_in_changes_between_members_as_percent_of_their_mean_size": 46.2}, "RPBE against r²SCAN+rVV10": {"on_each_member's_sign": {"agree": 2, "disagree": 0}, "on_each_pair's_order": {"agree": 1, "disagree": 0}, "mean_difference": 0.065, "mean_absolute_difference_as_percent_of_the_mean_size": 30.2, "mean_absolute_difference_in_changes_between_members_as_percent_of_their_mean_size": 7.7}}}, {"quantity": "the largest rise on the whole way from the reactants to the products, any desorption included, in eV", "methods_and_checks": ["Plane-wave PAW DFT on slabs in the DFT code, with no zero-point terms. A learned potential proposed the structures, r²SCAN+rVV10 converged them, and any other method is a single point on those. This sort of step missed our check against measurements. Against 3 measured activation energies of hydrides' and HCl's sticking on Si(001) and Ge(001), with zero-point terms added and the lowest of our mechanisms for each, r²SCAN+rVV10 was off by 0.33 eV on average (98% of their mean size), and too low in each. On the same structures the error was 0.26 eV (77%) in HSE06-D3(BJ), 0.21 eV (62%) in rev-vdW-DF2, 0.19 eV (57%) in RPBE. An apparent activation energy of sticking is only a rough measure of the saddle's energy from the gas. RPBE has no dispersion term, so can put a state that dispersion binds, as it does a large adsorbed molecule, far too high. The methods' agreement is therefore also counted without it."], "members": [{"member": "Ge, at an adatom and the nearest rest atom (bare Ge and bare Ge)", "r²SCAN+rVV10": 0.28, "HSE06-D3(BJ)": 0.42, "rev-vdW-DF2": 0.32, "RPBE": 0.58}, {"member": "Si, at an adatom and the nearest rest atom (bare Si and bare Si)", "note": "Its own record lists a doubt. The program warned of one of its states in HSE06-D3(BJ).", "r²SCAN+rVV10": 0.15, "HSE06-D3(BJ)": 0.17, "rev-vdW-DF2": 0.13, "RPBE": 0.26}], "agreement": {"margin": 0.03, "all methods but RPBE": {"on_each_member's_sign": {"agree": 2, "disagree": 0}, "on_each_pair's_order": {"agree": 1, "disagree": 0}}, "all methods": {"on_each_member's_sign": {"agree": 2, "disagree": 0}, "on_each_pair's_order": {"agree": 1, "disagree": 0}}, "HSE06-D3(BJ) against r²SCAN+rVV10": {"on_each_member's_sign": {"agree": 2, "disagree": 0}, "on_each_pair's_order": {"agree": 1, "disagree": 0}, "mean_difference": 0.08, "mean_absolute_difference_as_percent_of_the_mean_size": 37.2, "mean_absolute_difference_in_changes_between_members_as_percent_of_their_mean_size": 92.3}, "rev-vdW-DF2 against r²SCAN+rVV10": {"on_each_member's_sign": {"agree": 2, "disagree": 0}, "on_each_pair's_order": {"agree": 1, "disagree": 0}, "mean_difference": 0.01, "mean_absolute_difference_as_percent_of_the_mean_size": 14.0, "mean_absolute_difference_in_changes_between_members_as_percent_of_their_mean_size": 46.2}, "RPBE against r²SCAN+rVV10": {"on_each_member's_sign": {"agree": 2, "disagree": 0}, "on_each_pair's_order": {"agree": 1, "disagree": 0}, "mean_difference": 0.205, "mean_absolute_difference_as_percent_of_the_mean_size": 95.3, "mean_absolute_difference_in_changes_between_members_as_percent_of_their_mean_size": 146.2}}}, {"quantity": "the saddle's energy from the gas, in eV", "methods_and_checks": ["Plane-wave PAW DFT on slabs in the DFT code, with no zero-point terms. A learned potential proposed the structures, r²SCAN+rVV10 converged them, and any other method is a single point on those. This sort of step missed our check against measurements. Against 3 measured activation energies of hydrides' and HCl's sticking on Si(001) and Ge(001), with zero-point terms added and the lowest of our mechanisms for each, r²SCAN+rVV10 was off by 0.33 eV on average (98% of their mean size), and too low in each. On the same structures the error was 0.26 eV (77%) in HSE06-D3(BJ), 0.21 eV (62%) in rev-vdW-DF2, 0.19 eV (57%) in RPBE. An apparent activation energy of sticking is only a rough measure of the saddle's energy from the gas. RPBE has no dispersion term, so can put a state that dispersion binds, as it does a large adsorbed molecule, far too high. The methods' agreement is therefore also counted without it."], "members": [{"member": "Ge, at an adatom and the nearest rest atom (bare Ge and bare Ge)", "r²SCAN+rVV10": -0.4, "HSE06-D3(BJ)": -0.71, "rev-vdW-DF2": -0.26, "RPBE": 0.45}, {"member": "Si, at an adatom and the nearest rest atom (bare Si and bare Si)", "note": "Its own record lists a doubt.", "r²SCAN+rVV10": -0.89, "HSE06-D3(BJ)": -1.31, "rev-vdW-DF2": -0.81, "RPBE": -0.01}], "agreement": {"margin": 0.03, "all methods but RPBE": {"on_each_member's_sign": {"agree": 2, "disagree": 0}, "on_each_pair's_order": {"agree": 1, "disagree": 0}}, "all methods": {"on_each_member's_sign": {"agree": 0, "disagree": 1, "too_close_to_tell": 1}, "on_each_pair's_order": {"agree": 1, "disagree": 0}}, "HSE06-D3(BJ) against r²SCAN+rVV10": {"on_each_member's_sign": {"agree": 2, "disagree": 0}, "on_each_pair's_order": {"agree": 1, "disagree": 0}, "mean_difference": -0.365, "mean_absolute_difference_as_percent_of_the_mean_size": 56.6, "mean_absolute_difference_in_changes_between_members_as_percent_of_their_mean_size": 22.4}, "rev-vdW-DF2 against r²SCAN+rVV10": {"on_each_member's_sign": {"agree": 2, "disagree": 0}, "on_each_pair's_order": {"agree": 1, "disagree": 0}, "mean_difference": 0.11, "mean_absolute_difference_as_percent_of_the_mean_size": 17.1, "mean_absolute_difference_in_changes_between_members_as_percent_of_their_mean_size": 12.2}, "RPBE against r²SCAN+rVV10": {"on_each_member's_sign": {"agree": 0, "disagree": 1, "too_close_to_tell": 1}, "on_each_pair's_order": {"agree": 1, "disagree": 0}, "mean_difference": 0.865, "mean_absolute_difference_as_percent_of_the_mean_size": 134.1, "mean_absolute_difference_in_changes_between_members_as_percent_of_their_mean_size": 6.1}}}, {"quantity": "the adsorption energy, in eV", "methods_and_checks": ["Plane-wave PAW DFT on slabs in the DFT code, with no zero-point terms. A learned potential proposed the structures, r²SCAN+rVV10 converged them, and any other method is a single point on those. This sort of step missed our check against measurements. Against 3 measured activation energies of hydrides' and HCl's sticking on Si(001) and Ge(001), with zero-point terms added and the lowest of our mechanisms for each, r²SCAN+rVV10 was off by 0.33 eV on average (98% of their mean size), and too low in each. On the same structures the error was 0.26 eV (77%) in HSE06-D3(BJ), 0.21 eV (62%) in rev-vdW-DF2, 0.19 eV (57%) in RPBE. An apparent activation energy of sticking is only a rough measure of the saddle's energy from the gas. RPBE has no dispersion term, so can put a state that dispersion binds, as it does a large adsorbed molecule, far too high. The methods' agreement is therefore also counted without it."], "members": [{"member": "Ge, at an adatom and the nearest rest atom (bare Ge and bare Ge)", "r²SCAN+rVV10": -0.68, "HSE06-D3(BJ)": -1.14, "rev-vdW-DF2": -0.58, "RPBE": 0.58}, {"member": "Si, at an adatom and the nearest rest atom (bare Si and bare Si)", "note": "Its own record lists a doubt. The program warned of one of its states in HSE06-D3(BJ).", "r²SCAN+rVV10": -1.04, "HSE06-D3(BJ)": -1.48, "rev-vdW-DF2": -0.95, "RPBE": 0.26}], "agreement": {"margin": 0.03, "all methods but RPBE": {"on_each_member's_sign": {"agree": 2, "disagree": 0}, "on_each_pair's_order": {"agree": 1, "disagree": 0}}, "all methods": {"on_each_member's_sign": {"agree": 0, "disagree": 2}, "on_each_pair's_order": {"agree": 1, "disagree": 0}}, "HSE06-D3(BJ) against r²SCAN+rVV10": {"on_each_member's_sign": {"agree": 2, "disagree": 0}, "on_each_pair's_order": {"agree": 1, "disagree": 0}, "mean_difference": -0.45, "mean_absolute_difference_as_percent_of_the_mean_size": 52.3, "mean_absolute_difference_in_changes_between_members_as_percent_of_their_mean_size": 5.6}, "rev-vdW-DF2 against r²SCAN+rVV10": {"on_each_member's_sign": {"agree": 2, "disagree": 0}, "on_each_pair's_order": {"agree": 1, "disagree": 0}, "mean_difference": 0.095, "mean_absolute_difference_as_percent_of_the_mean_size": 11.0, "mean_absolute_difference_in_changes_between_members_as_percent_of_their_mean_size": 2.8}, "RPBE against r²SCAN+rVV10": {"on_each_member's_sign": {"agree": 0, "disagree": 2}, "on_each_pair's_order": {"agree": 1, "disagree": 0}, "mean_difference": 1.28, "mean_absolute_difference_as_percent_of_the_mean_size": 148.8, "mean_absolute_difference_in_changes_between_members_as_percent_of_their_mean_size": 11.1}}}, {"quantity": "the reaction energy, in eV", "methods_and_checks": ["Plane-wave PAW DFT on slabs in the DFT code, with no zero-point terms. A learned potential proposed the structures, r²SCAN+rVV10 converged them, and any other method is a single point on those. This sort of step missed our check against measurements. Against 3 measured activation energies of hydrides' and HCl's sticking on Si(001) and Ge(001), with zero-point terms added and the lowest of our mechanisms for each, r²SCAN+rVV10 was off by 0.33 eV on average (98% of their mean size), and too low in each. On the same structures the error was 0.26 eV (77%) in HSE06-D3(BJ), 0.21 eV (62%) in rev-vdW-DF2, 0.19 eV (57%) in RPBE. An apparent activation energy of sticking is only a rough measure of the saddle's energy from the gas. RPBE has no dispersion term, so can put a state that dispersion binds, as it does a large adsorbed molecule, far too high. The methods' agreement is therefore also counted without it."], "members": [{"member": "Ge, at an adatom and the nearest rest atom (bare Ge and bare Ge)", "r²SCAN+rVV10": -1.5, "HSE06-D3(BJ)": -1.86, "rev-vdW-DF2": -1.2, "RPBE": -0.45}, {"member": "Si, at an adatom and the nearest rest atom (bare Si and bare Si)", "note": "Its own record lists a doubt.", "r²SCAN+rVV10": -2.43, "HSE06-D3(BJ)": -2.84, "rev-vdW-DF2": -2.28, "RPBE": -1.45}], "agreement": {"margin": 0.03, "all methods but RPBE": {"on_each_member's_sign": {"agree": 2, "disagree": 0}, "on_each_pair's_order": {"agree": 1, "disagree": 0}}, "all methods": {"on_each_member's_sign": {"agree": 2, "disagree": 0}, "on_each_pair's_order": {"agree": 1, "disagree": 0}}, "HSE06-D3(BJ) against r²SCAN+rVV10": {"on_each_member's_sign": {"agree": 2, "disagree": 0}, "on_each_pair's_order": {"agree": 1, "disagree": 0}, "mean_difference": -0.385, "mean_absolute_difference_as_percent_of_the_mean_size": 19.6, "mean_absolute_difference_in_changes_between_members_as_percent_of_their_mean_size": 5.4}, "rev-vdW-DF2 against r²SCAN+rVV10": {"on_each_member's_sign": {"agree": 2, "disagree": 0}, "on_each_pair's_order": {"agree": 1, "disagree": 0}, "mean_difference": 0.225, "mean_absolute_difference_as_percent_of_the_mean_size": 11.5, "mean_absolute_difference_in_changes_between_members_as_percent_of_their_mean_size": 16.1}, "RPBE against r²SCAN+rVV10": {"on_each_member's_sign": {"agree": 2, "disagree": 0}, "on_each_pair's_order": {"agree": 1, "disagree": 0}, "mean_difference": 1.02, "mean_absolute_difference_as_percent_of_the_mean_size": 51.7, "mean_absolute_difference_in_changes_between_members_as_percent_of_their_mean_size": 7.5}}}]}